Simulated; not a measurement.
{"formula": "TaS2", "space_group": "P6_3/mmc", "property": "magnetic ground state among collinear orders", "method": {"name": "r²SCAN+rVV10", "program": "dft", "known_error": "On insulators without a U in our tests, it told rightly whether a magnet has a net moment or is an antiferromagnet in 124 of 135, missed measured ordered moments by 0.4 μB on average, and gave an order to 9 of 22 that really have none."}, "notes": ["The moments are spins alone, and a site's is that within a sphere whose radius is about 0.4 of its atom's shortest bond.", "The values with spin–orbit coupling rest on a further run, with no atom moved and the spins started along c. All the others leave it out.", "The ground state's two gaps alone don't show whether spin–orbit coupling has inverted the bands.", "The magnetic orders were compared without spin–orbit coupling, which is strong on Ta, and can change which is lowest."], "caution": "Some of these results are doubtful; see the notes after them.", "values": {"magnetic_order": "antiferromagnetic", "kind_of_order_is_decided_in_this_method": true, "net_moment_μB_per_formula_unit": 0.0, "site_moments_μB": {"Ta": [0.32, -0.32, 0.09, -0.09]}, "with_spin_orbit": {"sizes_of_spin_moments_μB": {"Ta": {"from": 0.08, "to": 0.31}}}, "without_it_on_the_same_k_points": {"sizes_of_spin_moments_μB": {"Ta": {"from": 0.09, "to": 0.32}}}, "list_of_orders": [{"order": "the ground state's order (spins opposed in all of the Ta–Ta pairs at 5.76 Å)", "energy_meV_per_magnetic_atom": -26}, {"order": "parallel spins", "energy_meV_per_magnetic_atom": 0}, {"order": "spins opposed in none of the Ta–Ta pairs at 5.76 Å and half at 6.10 Å (0.3 μB on Ta)", "energy_meV_per_magnetic_atom": 1.9}, {"order": "spins opposed in none of the Ta–Ta pairs at 5.76 Å and all at 6.10 Å (0.3 μB on Ta)", "energy_meV_per_magnetic_atom": 2.2}]}, "structure": {"cell": {"a": 3.324, "c": 12.227}, "sites": [["Ta", "2b", 0, 0, 0.25], ["S", "4f", "1/3", "2/3", 0.1226]], "relaxed_in": "r²SCAN+rVV10", "starting_structure": "a measured one from the Crystallography Open Database"}, "ground_state": {"method": "r²SCAN+rVV10", "program": "dft", "energy_above_hull_meV_per_atom": 0}, "notes_on_the_results": {"notes": ["By their coarse meshes of k-points, the list's energies can be several meV off.", "Spins are parallel out to 3.32 Å, and opposed in all of the Ta–Ta pairs at 5.76 Å and in 2/3 at 6.65 Å. The spins form (100) layers 2.9 Å apart, two up and two down.", "This is the lowest state found from eight collinear starts. The list's distances and energies, per magnetic atom, are from rougher runs with fewer k-points, on the structure relaxed from parallel spins. With the two compared states relaxed and with the full k-points, this state lies 30 meV per magnetic atom below parallel spins. The list leaves out the state without moments, which lies at +33. The atoms that count as magnetic here are half of the Ta.", "In its magnetic order, a distortion shifts atoms by up to 0.01 Å, which is averaged out in the structure that is given.", "Calculated moments can open a gap as narrow as this crystal's in one that is really a metal, as r²SCAN's do in TaSe₂, though a real gap may also be wider."]}}